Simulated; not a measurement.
{"material": "amorphous Y₀.₈Sc₀.₂O₁.₀₉N₀.₂₇ on GaN", "family": "amorphous insulators on GaN and silicon carbide", "design": {"channel": "GaN", "host": "Y", "guest": "Sc", "share": 0.2, "nitrogen": 0.2}, "what": "one periodic stack of amorphous Y₀.₈Sc₀.₂O₁.₀₉N₀.₂₇ and GaN(0001), with two interfaces", "formula": "Ga120Sc9Y36H18N133O57", "method": "Quenched from the melt with the learned potential PET-MAD, and partly relaxed in r²SCAN with the channel's inner planes held. The barriers use this stack's line-up, HSE06 edges for the channel, and dielectric-dependent PBE0 edges for the vibrating glass. The channel is two mirrored halves, whose backs are capped with hydrogen and face each other across a gap.", "check_against_measurements": {"summary": "Barriers for holes were compared with 18 photoemission values from three groups, mostly of simple oxides on GaN. A change of insulator within one group's values was 0.63 eV off, against 1.03 eV for predicting no change, but among the metal oxides alone it was hardly better than predicting no change. Barriers for electrons failed the same check (1.6 eV off, no better than no change), and oxynitrides, the interface's own dipole and the other properties are unchecked.", "properties": {"barrier for holes": {"bar": "missed, with an error in a change of 0.63 eV, where 0.5 was allowed and predicting no change gives 1.03", "least_change_taken_as_resolved": "0.65 eV"}}, "failed": {"barrier for electrons": "an error in a change of 1.63 eV, against a bar of 0.50 and 1.60 for predicting no change"}}, "known_limit": "Against 12 measured cases on GaN and SiC, ten of this method's conduction edges were within about 0.8 eV, as often high as low. MgO's was about 3 eV too low, and that of an oxide of Al and Ti 1.5 eV too high. So a change in the barrier for electrons between insulators was no better than predicting none.", "caveats": ["By our own rule, a cell is partly crystallised if its cations' strongest Bragg peak is over half a perfect crystal's. Glassy ones have 0.15 to 0.4 of it, and some lie between.", "The hybrid's gaps of these glasses can miss those of real films by about 2 eV either way. Silica's is 9.9 eV against a measured 8.9 (Afanas'ev and Stesmans, 2000), and MgO's barriers on GaN are 2.3 eV for holes and 0.1 for electrons, against a measured 1.2 and 2.8 (Supardan and colleagues, 2019)."], "quench_ps": 13.8, "partly_crystallised": false, "strongest_bragg_peak_of_the_cations": 0.425, "barriers_ev": {"electrons": 1.577, "holes": -0.732}, "r2scan_gap_at_one_k_point_ev": 1.039, "largest_force_left_ev_angstrom": 0.068, "structure_from_learned_potential": {"lattice_angstrom": [[9.567, 5.524, 0.0], [-9.567, 5.524, 0.0], [0.0, 0.0, 48.297]], "sites_fractional": [["Ga", 0.9973, 0.5006, 0.5814], ["Ga", 0.1709, 0.8303, 0.5777], ["Ga", 0.9852, 0.9776, 0.5805], ["Ga", 0.1624, 0.3291, 0.5729], ["Ga", 0.3293, 0.6632, 0.5822], ["Ga", 0.3263, 0.1602, 0.5807], ["Ga", 0.4972, 0.4991, 0.5836], ["Ga", 0.6584, 0.829, 0.5814], ["Ga", 0.4991, 0.003, 0.5811], ["Ga", 0.6706, 0.3451, 0.586], ["Ga", 0.8459, 0.6907, 0.5805], ["Ga", 0.8281, 0.1638, 0.5815], ["N", 0.1661, 0.6601, 0.5668], ["N", 0.3346, 0.0012, 0.5666], ["N", 0.155, 0.1568, 0.5682], ["N", 0.3316, 0.498, 0.568], ["N", 0.4933, 0.8309, 0.5679], ["N", 0.4956, 0.332, 0.5696], ["N", 0.6638, 0.6643, 0.5687], ["N", 0.8279, 0.9968, 0.568], ["N", 0.6671, 0.174, 0.5688], ["N", 0.8348, 0.5106, 0.5693], ["N", 0.0108, 0.8353, 0.5634], ["N", 0.9953, 0.3313, 0.5677], ["Ga", 0.1667, 0.6655, 0.5269], ["Ga", 0.3341, 0.0002, 0.5267], ["Ga", 0.1654, 0.1629, 0.5265], ["Ga", 0.336, 0.5024, 0.5266], ["Ga", 0.4992, 0.8335, 0.5275], ["Ga", 0.5007, 0.3336, 0.5285], ["Ga", 0.6663, 0.6661, 0.5277], ["Ga", 0.8324, 0.9997, 0.5274], ["Ga", 0.6662, 0.1684, 0.5281], ["Ga", 0.8327, 0.5012, 0.5282], ["Ga", 0.0008, 0.8329, 0.5248], ["Ga", 0.997, 0.3331, 0.5264], ["N", 0.0, 0.5, 0.5139], ["N", 0.1667, 0.8333, 0.5139], ["N", 0.0, 0.0, 0.5139], ["N", 0.1667, 0.3333, 0.5139], ["N", 0.3333, 0.6667, 0.5139], ["N", 0.3333, 0.1667, 0.5139], ["N", 0.5, 0.5, 0.5139], ["N", 0.6667, 0.8333, 0.5139], ["N", 0.5, 0.0, 0.5139], ["N", 0.6667, 0.3333, 0.5139], ["N", 0.8333, 0.6667, 0.5139], ["N", 0.8333, 0.1667, 0.5139], ["Ga", 0.0, 0.5, 0.4734], ["Ga", 0.1667, 0.8333, 0.4734], ["Ga", 0.0, 0.0, 0.4734], ["Ga", 0.1667, 0.3333, 0.4734], ["Ga", 0.3333, 0.6667, 0.4734], ["Ga", 0.3333, 0.1667, 0.4734], ["Ga", 0.5, 0.5, 0.4734], ["Ga", 0.6667, 0.8333, 0.4734], ["Ga", 0.5, 0.0, 0.4734], ["Ga", 0.6667, 0.3333, 0.4734], ["Ga", 0.8333, 0.6667, 0.4734], ["Ga", 0.8333, 0.1667, 0.4734], ["N", 0.1667, 0.6667, 0.4601], ["N", 0.3333, 1.0, 0.4601], ["N", 0.1667, 0.1667, 0.4601], ["N", 0.3333, 0.5, 0.4601], ["N", 0.5, 0.8333, 0.4601], ["N", 0.5, 0.3333, 0.4601], ["N", 0.6667, 0.6667, 0.4601], ["N", 0.8333, 1.0, 0.4601], ["N", 0.6667, 0.1667, 0.4601], ["N", 0.8333, 0.5, 0.4601], ["N", 0.0, 0.8333, 0.4601], ["N", 1.0, 0.3333, 0.4601], ["Ga", 0.1667, 0.6667, 0.4196], ["Ga", 0.3333, 1.0, 0.4196], ["Ga", 0.1667, 0.1667, 0.4196], ["Ga", 0.3333, 0.5, 0.4196], ["Ga", 0.5, 0.8333, 0.4196], ["Ga", 0.5, 0.3333, 0.4196], ["Ga", 0.6667, 0.6667, 0.4196], ["Ga", 0.8333, 1.0, 0.4196], ["Ga", 0.6667, 0.1667, 0.4196], ["Ga", 0.8333, 0.5, 0.4196], ["Ga", 0.0, 0.8333, 0.4196], ["Ga", 1.0, 0.3333, 0.4196], ["N", 0.0, 0.5, 0.4064], ["N", 0.1667, 0.8333, 0.4064], ["N", 0.0, 0.0, 0.4064], ["N", 0.1667, 0.3333, 0.4064], ["N", 0.3333, 0.6667, 0.4064], ["N", 0.3333, 0.1667, 0.4064], ["N", 0.5, 0.5, 0.4064], ["N", 0.6667, 0.8333, 0.4064], ["N", 0.5, 0.0, 0.4064], ["N", 0.6667, 0.3333, 0.4064], ["N", 0.8333, 0.6667, 0.4064], ["N", 0.8333, 0.1667, 0.4064], ["Ga", 0.0, 0.5, 0.3658], ["Ga", 0.1667, 0.8333, 0.3658], ["Ga", 0.0, 0.0, 0.3658], ["Ga", 0.1667, 0.3333, 0.3658], ["Ga", 0.3333, 0.6667, 0.3658], ["Ga", 0.3333, 0.1667, 0.3658], ["Ga", 0.5, 0.5, 0.3658], ["Ga", 0.6667, 0.8333, 0.3658], ["Ga", 0.5, 0.0, 0.3658], ["Ga", 0.6667, 0.3333, 0.3658], ["Ga", 0.8333, 0.6667, 0.3658], ["Ga", 0.8333, 0.1667, 0.3658], ["N", 0.1667, 0.6667, 0.3526], ["N", 0.3333, 1.0, 0.3526], ["N", 0.1667, 0.1667, 0.3526], ["N", 0.3333, 0.5, 0.3526], ["N", 0.5, 0.8333, 0.3526], ["N", 0.5, 0.3333, 0.3526], ["N", 0.6667, 0.6667, 0.3526], ["N", 0.8333, 1.0, 0.3526], ["N", 0.6667, 0.1667, 0.3526], ["N", 0.8333, 0.5, 0.3526], ["N", 0.0, 0.8333, 0.3526], ["N", 1.0, 0.3333, 0.3526], ["H", 0.3333, 1.0, 0.3315], ["H", 0.1667, 0.1667, 0.3315], ["H", 0.3333, 0.5, 0.3315], ["H", 0.5, 0.8333, 0.3315], ["H", 0.6667, 0.6667, 0.3315], ["H", 0.6667, 0.1667, 0.3315], ["H", 0.8333, 0.5, 0.3315], ["H", 0.0, 0.8333, 0.3315], ["H", 1.0, 0.3333, 0.3315], ["Ga", 0.0062, 0.5018, 1.0], ["Ga", 0.1715, 0.8346, 0.9966], ["Ga", 0.0013, 0.0025, 0.9971], ["Ga", 0.1707, 0.3364, 0.9999], ["Ga", 0.3366, 0.669, 0.0082], ["Ga", 0.3342, 0.1684, 0.9993], ["Ga", 0.5054, 0.5066, 0.002], ["Ga", 0.6699, 0.836, 0.9991], ["Ga", 0.5007, 0.0012, 0.0019], ["Ga", 0.6667, 0.3333, 0.0083], ["Ga", 0.8339, 0.6689, 0.9988], ["Ga", 0.8371, 0.1735, 0.9981], ["N", 0.1699, 0.6712, 0.0136], ["N", 0.3322, 0.001, 0.013], ["N", 0.1678, 0.1675, 0.0127], ["N", 0.3357, 0.5014, 0.0145], ["N", 0.5044, 0.8352, 0.0144], ["N", 0.5003, 0.3357, 0.0141], ["N", 0.6718, 0.6721, 0.0141], ["N", 0.8353, 0.0039, 0.0121], ["N", 0.6687, 0.1674, 0.0146], ["N", 0.836, 0.5021, 0.0128], ["N", 0.004, 0.8348, 0.0112], ["N", 0.0047, 0.3364, 0.0136], ["Ga", 0.1654, 0.668, 0.0545], ["Ga", 0.3319, 0.9997, 0.0534], ["Ga", 0.1658, 0.1658, 0.0532], ["Ga", 0.3328, 0.498, 0.0551], ["Ga", 0.5029, 0.835, 0.055], ["Ga", 0.4978, 0.3328, 0.055], ["Ga", 0.6683, 0.6684, 0.054], ["Ga", 0.8345, 0.0007, 0.0528], ["Ga", 0.6678, 0.1651, 0.055], ["Ga", 0.8357, 0.5027, 0.0544], ["Ga", 0.0012, 0.8347, 0.0524], ["Ga", 0.0003, 0.3331, 0.0536], ["N", 0.0, 0.5, 0.067], ["N", 0.1667, 0.8333, 0.067], ["N", 0.0, 0.0, 0.067], ["N", 0.1667, 0.3333, 0.067], ["N", 0.3333, 0.6667, 0.067], ["N", 0.3333, 0.1667, 0.067], ["N", 0.5, 0.5, 0.067], ["N", 0.6667, 0.8333, 0.067], ["N", 0.5, 0.0, 0.067], ["N", 0.6667, 0.3333, 0.067], ["N", 0.8333, 0.6667, 0.067], ["N", 0.8333, 0.1667, 0.067], ["Ga", 0.0, 0.5, 0.1075], ["Ga", 0.1667, 0.8333, 0.1075], ["Ga", 0.0, 0.0, 0.1075], ["Ga", 0.1667, 0.3333, 0.1075], ["Ga", 0.3333, 0.6667, 0.1075], ["Ga", 0.3333, 0.1667, 0.1075], ["Ga", 0.5, 0.5, 0.1075], ["Ga", 0.6667, 0.8333, 0.1075], ["Ga", 0.5, 0.0, 0.1075], ["Ga", 0.6667, 0.3333, 0.1075], ["Ga", 0.8333, 0.6667, 0.1075], ["Ga", 0.8333, 0.1667, 0.1075], ["N", 0.1667, 0.6667, 0.1208], ["N", 0.3333, 1.0, 0.1208], ["N", 0.1667, 0.1667, 0.1208], ["N", 0.3333, 0.5, 0.1208], ["N", 0.5, 0.8333, 0.1208], ["N", 0.5, 0.3333, 0.1208], ["N", 0.6667, 0.6667, 0.1208], ["N", 0.8333, 1.0, 0.1208], ["N", 0.6667, 0.1667, 0.1208], ["N", 0.8333, 0.5, 0.1208], ["N", 0.0, 0.8333, 0.1208], ["N", 1.0, 0.3333, 0.1208], ["Ga", 0.1667, 0.6667, 0.1613], ["Ga", 0.3333, 1.0, 0.1613], ["Ga", 0.1667, 0.1667, 0.1613], ["Ga", 0.3333, 0.5, 0.1613], ["Ga", 0.5, 0.8333, 0.1613], ["Ga", 0.5, 0.3333, 0.1613], ["Ga", 0.6667, 0.6667, 0.1613], ["Ga", 0.8333, 1.0, 0.1613], ["Ga", 0.6667, 0.1667, 0.1613], ["Ga", 0.8333, 0.5, 0.1613], ["Ga", 0.0, 0.8333, 0.1613], ["Ga", 1.0, 0.3333, 0.1613], ["N", 0.0, 0.5, 0.1746], ["N", 0.1667, 0.8333, 0.1746], ["N", 0.0, 0.0, 0.1746], ["N", 0.1667, 0.3333, 0.1746], ["N", 0.3333, 0.6667, 0.1746], ["N", 0.3333, 0.1667, 0.1746], ["N", 0.5, 0.5, 0.1746], ["N", 0.6667, 0.8333, 0.1746], ["N", 0.5, 0.0, 0.1746], ["N", 0.6667, 0.3333, 0.1746], ["N", 0.8333, 0.6667, 0.1746], ["N", 0.8333, 0.1667, 0.1746], ["Ga", 0.0, 0.5, 0.2151], ["Ga", 0.1667, 0.8333, 0.2151], ["Ga", 0.0, 0.0, 0.2151], ["Ga", 0.1667, 0.3333, 0.2151], ["Ga", 0.3333, 0.6667, 0.2151], ["Ga", 0.3333, 0.1667, 0.2151], ["Ga", 0.5, 0.5, 0.2151], ["Ga", 0.6667, 0.8333, 0.2151], ["Ga", 0.5, 0.0, 0.2151], ["Ga", 0.6667, 0.3333, 0.2151], ["Ga", 0.8333, 0.6667, 0.2151], ["Ga", 0.8333, 0.1667, 0.2151], ["N", 0.1667, 0.6667, 0.2284], ["N", 0.3333, 1.0, 0.2284], ["N", 0.1667, 0.1667, 0.2284], ["N", 0.3333, 0.5, 0.2284], ["N", 0.5, 0.8333, 0.2284], ["N", 0.5, 0.3333, 0.2284], ["N", 0.6667, 0.6667, 0.2284], ["N", 0.8333, 1.0, 0.2284], ["N", 0.6667, 0.1667, 0.2284], ["N", 0.8333, 0.5, 0.2284], ["N", 0.0, 0.8333, 0.2284], ["N", 1.0, 0.3333, 0.2284], ["H", 0.3333, 1.0, 0.2495], ["H", 0.1667, 0.1667, 0.2495], ["H", 0.3333, 0.5, 0.2495], ["H", 0.5, 0.8333, 0.2495], ["H", 0.6667, 0.6667, 0.2495], ["H", 0.6667, 0.1667, 0.2495], ["H", 0.8333, 0.5, 0.2495], ["H", 0.0, 0.8333, 0.2495], ["H", 1.0, 0.3333, 0.2495], ["O", 0.3046, 0.8205, 0.6706], ["Y", 0.2234, 0.5961, 0.8111], ["Y", 0.7915, 0.6332, 0.6454], ["O", 0.194, 0.98, 0.9093], ["Y", 0.0015, 0.8288, 0.9332], ["O", 0.1643, 0.0138, 0.6829], ["N", 0.7649, 0.6951, 0.7943], ["Sc", 0.1881, 0.8696, 0.7638], ["O", 0.1767, 0.8162, 0.6157], ["O", 0.5745, 0.5432, 0.8478], ["Y", 0.3706, 0.3596, 0.9372], ["O", 0.6435, 0.5056, 0.6803], ["O", 0.1945, 0.3484, 0.9621], ["O", 0.2868, 0.1348, 0.6184], ["Y", 0.7525, 0.5925, 0.8803], ["O", 0.3212, 0.7733, 0.8373], ["O", 0.5281, 0.5262, 0.7401], ["N", 0.0587, 0.9554, 0.7774], ["O", 0.9569, 0.6215, 0.9124], ["Sc", 0.1303, 0.1778, 0.6898], ["Y", 0.8307, 0.8705, 0.7633], ["O", 0.3148, 0.645, 0.6212], ["N", 0.8168, 0.1106, 0.8971], ["O", 0.2144, 0.295, 0.9013], ["Y", 0.4444, 0.3446, 0.7103], ["O", 0.5953, 0.3399, 0.7908], ["Y", 0.1629, 0.2428, 0.8212], ["O", 0.1852, 0.833, 0.958], ["O", 0.113, 0.712, 0.7941], ["Y", 0.9811, 0.3259, 0.6497], ["O", 0.0166, 0.3948, 0.9151], ["Y", 0.2458, 0.6615, 0.7034], ["O", 0.4239, 0.631, 0.7937], ["O", 0.2024, 0.3358, 0.7805], ["Y", 0.6552, 0.1703, 0.6442], ["O", 0.8787, 0.7715, 0.855], ["Y", 0.7022, 0.5288, 0.7626], ["O", 0.3194, 0.6308, 0.8966], ["O", 0.4663, 0.4905, 0.6219], ["Y", 0.2329, 0.0843, 0.8698], ["N", 0.6747, 0.3698, 0.6247], ["O", 0.0306, 0.1075, 0.8561], ["N", 0.1722, 0.4239, 0.8422], ["Y", 0.4788, 0.8332, 0.6448], ["O", 0.5436, 0.5199, 0.9085], ["Sc", 0.6158, 0.7176, 0.8159], ["O", 0.8235, 0.7095, 0.7325], ["O", 0.3954, 0.961, 0.7819], ["Y", 0.9807, 0.7889, 0.8149], ["O", 0.9795, 0.0863, 0.7211], ["Y", 0.1447, 0.6145, 0.9251], ["Y", 0.3577, 0.0066, 0.7009], ["Y", 0.444, 0.8208, 0.8739], ["O", 0.561, 0.0358, 0.731], ["O", 0.1637, 0.511, 0.6676], ["O", 0.6763, 0.8909, 0.7905], ["Y", 0.5532, 0.3354, 0.8344], ["O", 0.3192, 0.3373, 0.6709], ["O", 0.6344, 0.8195, 0.6189], ["Sc", 0.7076, 0.3619, 0.6928], ["O", 0.5027, 0.9898, 0.965], ["O", 0.3587, 0.1883, 0.9616], ["Y", 0.6473, 0.6987, 0.7024], ["O", 0.4969, 0.0042, 0.6191], ["O", 0.8028, 0.792, 0.9099], ["O", 0.7204, 0.3883, 0.8654], ["N", 0.9137, 0.8442, 0.6134], ["N", 0.1788, 0.8044, 0.7242], ["Y", 0.6676, 0.0071, 0.9376], ["Y", 0.8358, 0.3819, 0.937], ["O", 0.3406, 0.6571, 0.742], ["Y", 0.6413, 0.1758, 0.8831], ["O", 0.0241, 0.1507, 0.6562], ["O", 0.3388, 0.2859, 0.8466], ["O", 0.6544, 0.8272, 0.9607], ["Y", 0.1542, 0.1564, 0.7521], ["O", 0.6636, 0.9815, 0.6685], ["Sc", 0.3444, 0.953, 0.8235], ["O", 0.6741, 0.8651, 0.7316], ["Sc", 0.142, 0.6598, 0.641], ["O", 0.4511, 0.6632, 0.6784], ["Sc", 0.3445, 0.514, 0.6519], ["N", 0.5165, 0.2063, 0.678], ["O", 0.0026, 0.0099, 0.9586], ["Y", 0.8276, 0.9297, 0.8729], ["N", 0.8368, 0.1979, 0.96], ["Y", 0.3786, 0.4805, 0.872], ["O", 0.0079, 0.492, 0.6193], ["O", 0.0182, 0.5242, 0.9631], ["Sc", 0.3474, 0.4949, 0.7562], ["Y", 0.3777, 0.0319, 0.9366], ["O", 0.4938, 0.9641, 0.9077], ["O", 0.6184, 0.8184, 0.8545], ["Y", 0.459, 0.3035, 0.6418], ["Y", 0.03, 0.2926, 0.877], ["O", 0.8181, 0.6668, 0.9609], ["Y", 0.5124, 0.8515, 0.7613], ["N", 0.3393, 0.1414, 0.7365], ["N", 0.4593, 0.0988, 0.8531], ["Y", 0.9941, 0.805, 0.7016], ["O", 0.9967, 0.6883, 0.6634], ["N", 0.8237, 0.8083, 0.6733], ["O", 0.5081, 0.5209, 0.9647], ["N", 0.8234, 0.2736, 0.6816], ["Y", 0.5221, 0.1713, 0.7595], ["Y", 0.7571, 0.0717, 0.7078], ["Y", 0.8225, 0.9571, 0.6422], ["O", 0.8306, 0.1618, 0.6199], ["O", 0.2512, 0.3448, 0.7237], ["O", 0.656, 0.356, 0.7321], ["Y", 0.1231, 0.9479, 0.6384], ["Sc", 0.6595, 0.6698, 0.9404], ["O", 0.1759, 0.9589, 0.8337], ["Y", 0.0149, 0.1999, 0.9382], ["O", 0.6149, 0.2402, 0.9239]]}, "structure_after_r2scan": {"lattice_angstrom": [[9.567, 5.524, 0.0], [-9.567, 5.524, 0.0], [0.0, 0.0, 48.297]], "sites_fractional": [["Ga", 0.9969, 0.4994, 0.5816], ["Ga", 0.1703, 0.8289, 0.578], ["Ga", 0.9849, 0.9764, 0.5809], ["Ga", 0.1626, 0.3288, 0.5736], ["Ga", 0.3289, 0.6621, 0.5824], ["Ga", 0.3259, 0.1583, 0.581], ["Ga", 0.496, 0.4967, 0.5835], ["Ga", 0.6578, 0.8275, 0.5815], ["Ga", 0.499, 0.0014, 0.5812], ["Ga", 0.6697, 0.3436, 0.5859], ["Ga", 0.8457, 0.6897, 0.581], ["Ga", 0.8278, 0.1622, 0.5815], ["N", 0.1657, 0.6591, 0.5669], ["N", 0.3343, 0.9996, 0.5667], ["N", 0.155, 0.1563, 0.5684], ["N", 0.3314, 0.4975, 0.5678], ["N", 0.4931, 0.8298, 0.5679], ["N", 0.4943, 0.3301, 0.5693], ["N", 0.6637, 0.6629, 0.5687], ["N", 0.8276, 0.995, 0.568], ["N", 0.6668, 0.1722, 0.5687], ["N", 0.8349, 0.5098, 0.5693], ["N", 0.0106, 0.8344, 0.5635], ["N", 0.9951, 0.3302, 0.5677], ["Ga", 0.1667, 0.6654, 0.5271], ["Ga", 0.3341, 0.0001, 0.5269], ["Ga", 0.1652, 0.1628, 0.5269], ["Ga", 0.3357, 0.5023, 0.5269], ["Ga", 0.499, 0.8333, 0.5277], ["Ga", 0.5004, 0.3333, 0.5286], ["Ga", 0.6664, 0.6659, 0.528], ["Ga", 0.8323, 0.9994, 0.5276], ["Ga", 0.6662, 0.1682, 0.5283], ["Ga", 0.8328, 0.5015, 0.5285], ["Ga", 0.0009, 0.8328, 0.5251], ["Ga", 0.9971, 0.3331, 0.5267], ["N", 0.0, 0.5, 0.5139], ["N", 0.1667, 0.8333, 0.5139], ["N", 0.0, 0.0, 0.5139], ["N", 0.1667, 0.3333, 0.5139], ["N", 0.3333, 0.6667, 0.5139], ["N", 0.3333, 0.1667, 0.5139], ["N", 0.5, 0.5, 0.5139], ["N", 0.6667, 0.8333, 0.5139], ["N", 0.5, 0.0, 0.5139], ["N", 0.6667, 0.3333, 0.5139], ["N", 0.8333, 0.6667, 0.5139], ["N", 0.8333, 0.1667, 0.5139], ["Ga", 0.0, 0.5, 0.4734], ["Ga", 0.1667, 0.8333, 0.4734], ["Ga", 0.0, 0.0, 0.4734], ["Ga", 0.1667, 0.3333, 0.4734], ["Ga", 0.3333, 0.6667, 0.4734], ["Ga", 0.3333, 0.1667, 0.4734], ["Ga", 0.5, 0.5, 0.4734], ["Ga", 0.6667, 0.8333, 0.4734], ["Ga", 0.5, 0.0, 0.4734], ["Ga", 0.6667, 0.3333, 0.4734], ["Ga", 0.8333, 0.6667, 0.4734], ["Ga", 0.8333, 0.1667, 0.4734], ["N", 0.1667, 0.6667, 0.4601], ["N", 0.3333, 1.0, 0.4601], ["N", 0.1667, 0.1667, 0.4601], ["N", 0.3333, 0.5, 0.4601], ["N", 0.5, 0.8333, 0.4601], ["N", 0.5, 0.3333, 0.4601], ["N", 0.6667, 0.6667, 0.4601], ["N", 0.8333, 1.0, 0.4601], ["N", 0.6667, 0.1667, 0.4601], ["N", 0.8333, 0.5, 0.4601], ["N", 0.0, 0.8333, 0.4601], ["N", 1.0, 0.3333, 0.4601], ["Ga", 0.1667, 0.6667, 0.4196], ["Ga", 0.3333, 1.0, 0.4196], ["Ga", 0.1667, 0.1667, 0.4196], ["Ga", 0.3333, 0.5, 0.4196], ["Ga", 0.5, 0.8333, 0.4196], ["Ga", 0.5, 0.3333, 0.4196], ["Ga", 0.6667, 0.6667, 0.4196], ["Ga", 0.8333, 1.0, 0.4196], ["Ga", 0.6667, 0.1667, 0.4196], ["Ga", 0.8333, 0.5, 0.4196], ["Ga", 0.0, 0.8333, 0.4196], ["Ga", 1.0, 0.3333, 0.4196], ["N", 0.0, 0.5, 0.4064], ["N", 0.1667, 0.8333, 0.4064], ["N", 0.0, 0.0, 0.4064], ["N", 0.1667, 0.3333, 0.4064], ["N", 0.3333, 0.6667, 0.4064], ["N", 0.3333, 0.1667, 0.4064], ["N", 0.5, 0.5, 0.4064], ["N", 0.6667, 0.8333, 0.4064], ["N", 0.5, 0.0, 0.4064], ["N", 0.6667, 0.3333, 0.4064], ["N", 0.8333, 0.6667, 0.4064], ["N", 0.8333, 0.1667, 0.4064], ["Ga", 0.0, 0.5, 0.3658], ["Ga", 0.1667, 0.8333, 0.3658], ["Ga", 0.0, 0.0, 0.3658], ["Ga", 0.1667, 0.3333, 0.3658], ["Ga", 0.3333, 0.6667, 0.3658], ["Ga", 0.3333, 0.1667, 0.3658], ["Ga", 0.5, 0.5, 0.3658], ["Ga", 0.6667, 0.8333, 0.3658], ["Ga", 0.5, 0.0, 0.3658], ["Ga", 0.6667, 0.3333, 0.3658], ["Ga", 0.8333, 0.6667, 0.3658], ["Ga", 0.8333, 0.1667, 0.3658], ["N", 0.1667, 0.6667, 0.3526], ["N", 0.3333, 1.0, 0.3526], ["N", 0.1667, 0.1667, 0.3526], ["N", 0.3333, 0.5, 0.3526], ["N", 0.5, 0.8333, 0.3526], ["N", 0.5, 0.3333, 0.3526], ["N", 0.6667, 0.6667, 0.3526], ["N", 0.8333, 1.0, 0.3526], ["N", 0.6667, 0.1667, 0.3526], ["N", 0.8333, 0.5, 0.3526], ["N", 0.0, 0.8333, 0.3526], ["N", 1.0, 0.3333, 0.3526], ["H", 0.3333, 1.0, 0.3315], ["H", 0.1667, 0.1667, 0.3315], ["H", 0.3333, 0.5, 0.3315], ["H", 0.5, 0.8333, 0.3315], ["H", 0.6667, 0.6667, 0.3315], ["H", 0.6667, 0.1667, 0.3315], ["H", 0.8333, 0.5, 0.3315], ["H", 0.0, 0.8333, 0.3315], ["H", 1.0, 0.3333, 0.3315], ["Ga", 0.006, 0.5015, 0.9994], ["Ga", 0.171, 0.8345, 0.9964], ["Ga", 0.0009, 0.0026, 0.9968], ["Ga", 0.1703, 0.3361, 0.9994], ["Ga", 0.3367, 0.6692, 0.0075], ["Ga", 0.3339, 0.1683, 0.999], ["Ga", 0.505, 0.5067, 0.0016], ["Ga", 0.6697, 0.8359, 0.9987], ["Ga", 0.5002, 0.0007, 0.0013], ["Ga", 0.6664, 0.3329, 0.0075], ["Ga", 0.8335, 0.6686, 0.9985], ["Ga", 0.8371, 0.1737, 0.9974], ["N", 0.1699, 0.6712, 0.0134], ["N", 0.3323, 0.001, 0.0129], ["N", 0.1678, 0.1676, 0.0126], ["N", 0.3354, 0.5014, 0.0143], ["N", 0.5044, 0.8351, 0.0143], ["N", 0.5002, 0.336, 0.0139], ["N", 0.6715, 0.6721, 0.0139], ["N", 0.8352, 0.0037, 0.012], ["N", 0.668, 0.167, 0.0143], ["N", 0.8359, 0.502, 0.0127], ["N", 0.0036, 0.8348, 0.0111], ["N", 0.0049, 0.3368, 0.0134], ["Ga", 0.1654, 0.668, 0.0541], ["Ga", 0.332, 0.9997, 0.0531], ["Ga", 0.1658, 0.1658, 0.0529], ["Ga", 0.3326, 0.498, 0.0547], ["Ga", 0.5029, 0.835, 0.0547], ["Ga", 0.4979, 0.3329, 0.0545], ["Ga", 0.6683, 0.6686, 0.0537], ["Ga", 0.8344, 0.0008, 0.0524], ["Ga", 0.6677, 0.1651, 0.0545], ["Ga", 0.8355, 0.5026, 0.054], ["Ga", 0.0011, 0.8347, 0.0521], ["Ga", 0.0004, 0.3331, 0.0532], ["N", 0.0, 0.5, 0.067], ["N", 0.1667, 0.8333, 0.067], ["N", 0.0, 0.0, 0.067], ["N", 0.1667, 0.3333, 0.067], ["N", 0.3333, 0.6667, 0.067], ["N", 0.3333, 0.1667, 0.067], ["N", 0.5, 0.5, 0.067], ["N", 0.6667, 0.8333, 0.067], ["N", 0.5, 0.0, 0.067], ["N", 0.6667, 0.3333, 0.067], ["N", 0.8333, 0.6667, 0.067], ["N", 0.8333, 0.1667, 0.067], ["Ga", 0.0, 0.5, 0.1075], ["Ga", 0.1667, 0.8333, 0.1075], ["Ga", 0.0, 0.0, 0.1075], ["Ga", 0.1667, 0.3333, 0.1075], ["Ga", 0.3333, 0.6667, 0.1075], ["Ga", 0.3333, 0.1667, 0.1075], ["Ga", 0.5, 0.5, 0.1075], ["Ga", 0.6667, 0.8333, 0.1075], ["Ga", 0.5, 0.0, 0.1075], ["Ga", 0.6667, 0.3333, 0.1075], ["Ga", 0.8333, 0.6667, 0.1075], ["Ga", 0.8333, 0.1667, 0.1075], ["N", 0.1667, 0.6667, 0.1208], ["N", 0.3333, 1.0, 0.1208], ["N", 0.1667, 0.1667, 0.1208], ["N", 0.3333, 0.5, 0.1208], ["N", 0.5, 0.8333, 0.1208], ["N", 0.5, 0.3333, 0.1208], ["N", 0.6667, 0.6667, 0.1208], ["N", 0.8333, 1.0, 0.1208], ["N", 0.6667, 0.1667, 0.1208], ["N", 0.8333, 0.5, 0.1208], ["N", 0.0, 0.8333, 0.1208], ["N", 1.0, 0.3333, 0.1208], ["Ga", 0.1667, 0.6667, 0.1613], ["Ga", 0.3333, 1.0, 0.1613], ["Ga", 0.1667, 0.1667, 0.1613], ["Ga", 0.3333, 0.5, 0.1613], ["Ga", 0.5, 0.8333, 0.1613], ["Ga", 0.5, 0.3333, 0.1613], ["Ga", 0.6667, 0.6667, 0.1613], ["Ga", 0.8333, 1.0, 0.1613], ["Ga", 0.6667, 0.1667, 0.1613], ["Ga", 0.8333, 0.5, 0.1613], ["Ga", 0.0, 0.8333, 0.1613], ["Ga", 1.0, 0.3333, 0.1613], ["N", 0.0, 0.5, 0.1746], ["N", 0.1667, 0.8333, 0.1746], ["N", 0.0, 0.0, 0.1746], ["N", 0.1667, 0.3333, 0.1746], ["N", 0.3333, 0.6667, 0.1746], ["N", 0.3333, 0.1667, 0.1746], ["N", 0.5, 0.5, 0.1746], ["N", 0.6667, 0.8333, 0.1746], ["N", 0.5, 0.0, 0.1746], ["N", 0.6667, 0.3333, 0.1746], ["N", 0.8333, 0.6667, 0.1746], ["N", 0.8333, 0.1667, 0.1746], ["Ga", 0.0, 0.5, 0.2151], ["Ga", 0.1667, 0.8333, 0.2151], ["Ga", 0.0, 0.0, 0.2151], ["Ga", 0.1667, 0.3333, 0.2151], ["Ga", 0.3333, 0.6667, 0.2151], ["Ga", 0.3333, 0.1667, 0.2151], ["Ga", 0.5, 0.5, 0.2151], ["Ga", 0.6667, 0.8333, 0.2151], ["Ga", 0.5, 0.0, 0.2151], ["Ga", 0.6667, 0.3333, 0.2151], ["Ga", 0.8333, 0.6667, 0.2151], ["Ga", 0.8333, 0.1667, 0.2151], ["N", 0.1667, 0.6667, 0.2284], ["N", 0.3333, 1.0, 0.2284], ["N", 0.1667, 0.1667, 0.2284], ["N", 0.3333, 0.5, 0.2284], ["N", 0.5, 0.8333, 0.2284], ["N", 0.5, 0.3333, 0.2284], ["N", 0.6667, 0.6667, 0.2284], ["N", 0.8333, 1.0, 0.2284], ["N", 0.6667, 0.1667, 0.2284], ["N", 0.8333, 0.5, 0.2284], ["N", 0.0, 0.8333, 0.2284], ["N", 1.0, 0.3333, 0.2284], ["H", 0.3333, 1.0, 0.2495], ["H", 0.1667, 0.1667, 0.2495], ["H", 0.3333, 0.5, 0.2495], ["H", 0.5, 0.8333, 0.2495], ["H", 0.6667, 0.6667, 0.2495], ["H", 0.6667, 0.1667, 0.2495], ["H", 0.8333, 0.5, 0.2495], ["H", 0.0, 0.8333, 0.2495], ["H", 1.0, 0.3333, 0.2495], ["O", 0.3022, 0.8149, 0.6704], ["Y", 0.2226, 0.5969, 0.8114], ["Y", 0.7905, 0.6289, 0.6461], ["O", 0.1909, 0.9756, 0.909], ["Y", 1.0, 0.8276, 0.9329], ["O", 0.1642, 0.012, 0.6831], ["N", 0.7625, 0.6912, 0.7943], ["Sc", 0.1874, 0.8666, 0.7635], ["O", 0.1748, 0.8131, 0.6157], ["O", 0.575, 0.543, 0.8481], ["Y", 0.3702, 0.3577, 0.9367], ["O", 0.6404, 0.4984, 0.6801], ["O", 0.1937, 0.3465, 0.9618], ["O", 0.2859, 0.1307, 0.6184], ["Y", 0.7515, 0.5931, 0.8799], ["O", 0.3209, 0.774, 0.8375], ["O", 0.5255, 0.5192, 0.7404], ["N", 0.0551, 0.9465, 0.7759], ["O", 0.9544, 0.6195, 0.9123], ["Sc", 0.1291, 0.1751, 0.6899], ["Y", 0.8272, 0.865, 0.7629], ["O", 0.3144, 0.6432, 0.6211], ["N", 0.8165, 0.1097, 0.8973], ["O", 0.2136, 0.2945, 0.9014], ["Y", 0.4418, 0.3386, 0.7107], ["O", 0.59, 0.3339, 0.7909], ["Y", 0.1644, 0.2424, 0.8214], ["O", 0.1837, 0.8333, 0.958], ["O", 0.1122, 0.7109, 0.7948], ["Y", 0.9802, 0.3221, 0.6497], ["O", 0.0177, 0.3965, 0.9146], ["Y", 0.2413, 0.6546, 0.7036], ["O", 0.4216, 0.6288, 0.7935], ["O", 0.2007, 0.3282, 0.7805], ["Y", 0.6548, 0.1678, 0.6444], ["O", 0.8805, 0.773, 0.8552], ["Y", 0.7009, 0.5241, 0.7628], ["O", 0.3194, 0.6327, 0.8966], ["O", 0.46, 0.4837, 0.6213], ["Y", 0.2324, 0.0829, 0.8694], ["N", 0.6726, 0.3665, 0.6244], ["O", 0.0299, 0.1076, 0.8562], ["N", 0.1724, 0.4232, 0.8422], ["Y", 0.4788, 0.8298, 0.6452], ["O", 0.5415, 0.5195, 0.9084], ["Sc", 0.6147, 0.7161, 0.8155], ["O", 0.8188, 0.703, 0.7323], ["O", 0.3937, 0.9552, 0.7818], ["Y", 0.9809, 0.7901, 0.8145], ["O", 0.9767, 0.08, 0.7208], ["Y", 0.1443, 0.6149, 0.9241], ["Y", 0.3556, 0.0005, 0.7013], ["Y", 0.445, 0.8229, 0.8737], ["O", 0.5591, 0.0306, 0.7308], ["O", 0.1627, 0.5065, 0.6673], ["O", 0.6753, 0.8889, 0.7903], ["Y", 0.553, 0.3363, 0.8344], ["O", 0.3183, 0.3338, 0.6711], ["O", 0.6344, 0.8175, 0.6187], ["Sc", 0.705, 0.3553, 0.6933], ["O", 0.4999, 0.9862, 0.9646], ["O", 0.3588, 0.1869, 0.9615], ["Y", 0.6432, 0.6913, 0.7028], ["O", 0.4975, 0.0008, 0.619], ["O", 0.8021, 0.7904, 0.9099], ["O", 0.7201, 0.3875, 0.8655], ["N", 0.9134, 0.8412, 0.6134], ["N", 0.1747, 0.798, 0.724], ["Y", 0.6672, 0.0075, 0.9371], ["Y", 0.8368, 0.3849, 0.9359], ["O", 0.3406, 0.6513, 0.7412], ["Y", 0.6399, 0.1762, 0.8832], ["O", 0.0241, 0.1472, 0.656], ["O", 0.34, 0.2869, 0.8471], ["O", 0.654, 0.8272, 0.9606], ["Y", 0.1519, 0.15, 0.7521], ["O", 0.6627, 0.9783, 0.6685], ["Sc", 0.3431, 0.9524, 0.8232], ["O", 0.6706, 0.8595, 0.7313], ["Sc", 0.1423, 0.6579, 0.6413], ["O", 0.4502, 0.6587, 0.678], ["Sc", 0.3419, 0.509, 0.6519], ["N", 0.5153, 0.2003, 0.678], ["O", 0.0018, 0.0096, 0.9586], ["Y", 0.8277, 0.9291, 0.8728], ["N", 0.8361, 0.1989, 0.9596], ["Y", 0.3791, 0.4815, 0.8719], ["O", 0.0086, 0.4895, 0.6192], ["O", 0.018, 0.5253, 0.9627], ["Sc", 0.3456, 0.4893, 0.7563], ["Y", 0.3752, 0.0292, 0.9362], ["O", 0.4934, 0.966, 0.9076], ["O", 0.6182, 0.8177, 0.8547], ["Y", 0.4577, 0.2999, 0.6423], ["Y", 0.0304, 0.2934, 0.8766], ["O", 0.8166, 0.6647, 0.9607], ["Y", 0.5093, 0.8453, 0.7613], ["N", 0.3372, 0.1342, 0.7368], ["N", 0.4579, 0.0976, 0.8532], ["Y", 0.9916, 0.8039, 0.7021], ["O", 0.9976, 0.6887, 0.6634], ["N", 0.8192, 0.8026, 0.6735], ["O", 0.5065, 0.5198, 0.9645], ["N", 0.8233, 0.2703, 0.6815], ["Y", 0.5211, 0.1656, 0.7597], ["Y", 0.7544, 0.0656, 0.708], ["Y", 0.8217, 0.9533, 0.6427], ["O", 0.8305, 0.1585, 0.6197], ["O", 0.2482, 0.3386, 0.7237], ["O", 0.6542, 0.3506, 0.7325], ["Y", 0.1229, 0.9436, 0.6392], ["Sc", 0.6582, 0.6689, 0.9401], ["O", 0.1774, 0.9663, 0.8325], ["Y", 0.0137, 0.199, 0.9375], ["O", 0.6141, 0.2415, 0.9242]]}, "definitions": "The barrier for holes is the channel's valence edge less the insulator's, and that for electrons is the insulator's conduction edge less the channel's. By our own rule, the glass's valence edge passes over one filled level for every 20 anions, which in oxides usually puts it 0.2 to 0.7 eV under the highest, and with nitrogen can put it further. Its conduction edge passes over up to as many empty levels that are spread over fewer than ten atoms.", "run_times": ["r²SCAN and HSE06 on the channel's crystal (4 atoms): 11 s on 16 vCPUs (Intel Xeon).", "melt, quench and vibrations of the glass with PET-MAD, 6 runs (104 atoms): 1,548 to 1,673 s each on 4 vCPUs (AMD EPYC).", "r²SCAN relaxation of the glass in the DFT code, 6 runs (104 atoms): 219 to 1,127 s each on 16 vCPUs (Intel Xeon).", "levels of the glass in the DFT code, once with HSE06 and twice with dielectric-dependent PBE0, 6 runs (104 atoms): 398 to 725 s each on 16 vCPUs (Intel Xeon).", "melt and quench of the insulator on the channel with PET-MAD, 10 runs (283 atoms): 1,204 to 2,532 s each on 16 vCPUs (AMD EPYC).", "r²SCAN relaxation of the stack in the DFT code, 10 runs (373 atoms): 457 to 1,214 s each on 16 vCPUs (Intel Xeon)."]}